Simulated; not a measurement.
{"formula": "Pd2AsSe", "space_group": "P2_1/c", "property": "electric field gradients and quadrupole couplings", "method": {"name": "r²SCAN", "program": "dft", "known_error": "In our tests on 74 crystals, 83 quadrupole couplings of various elements lay typically 10% from the measured ones, and within 25% four times in five, though small ones can be far off."}, "notes": ["The gradients are for atoms at rest. Vzz is the tensor's principal value of largest size. A coupling is the size of eQVzz/h, for the isotope's tabulated quadrupole moment Q (Stone, IAEA, INDC(NDS)-0833, 2021). A site's number counts its element's sites in the structure's order."], "caution": "Some of these results are doubtful; see the notes after them.", "values": {"sites": {"Pd1": {"Vzz_1e21_V_per_m2": null}, "Pd2": {"Vzz_1e21_V_per_m2": null}, "As": {"Vzz_1e21_V_per_m2": 7.26, "asymmetry": 0.5, "Vzz_axis": "at 84° to its shortest bond (to Pd)", "isotope": "75As", "quadrupole_coupling_size_MHz": 54.6, "highest_NQR_line_MHz": 28.4}, "Se": {"Vzz_1e21_V_per_m2": 4.24, "asymmetry": 0.8}}}, "structure": {"cell": {"a": 7.973, "b": 6.297, "c": 5.832, "beta": 96.69}, "sites": [["Pd", "4e", 0.1137, 0.2077, 0.0038], ["Pd", "4e", 0.3374, 0.7216, 0.5615], ["As", "4e", 0.1113, 0.5834, 0.8163], ["Se", "4e", 0.3651, 0.0734, 0.7743]], "relaxed_in": "r²SCAN", "starting_structure": "a calculated one from the Alexandria database"}, "ground_state": {"method": "r²SCAN", "program": "dft", "energy_above_hull_meV_per_atom": 50, "magnetic_order": "none"}, "notes_on_the_results": {"notes": ["In 10²¹ V/m², Vzz comes out as −2.05 (asymmetry 0.62) at Pd1 and +1.04 (asymmetry 0.82) at Pd2. That isn't given as a value, since it's what is left of large parts that cancel, on which our codes have disagreed.", "By Löwdin's projections, As's p orbital along the axis of Vzz holds 1.06 electrons, and the two across it 1.15 each on average. These counts move charge from anions to cations, so they compare only between sites with like neighbours, and to about 0.03 electron. In our tests an imbalance of under 0.2 electron followed the gradient poorly.", "At Se, a coarser mesh of k-points may change the gradient by up to a quarter, or by 0.04 × 10²¹ V/m² where it is small.", "Where the asymmetry is near 1, Vzz's sign and axis say little."]}, "run_times": {"this_property": ["r²SCAN single point with electric field gradients, 2 runs (16 atoms): 21 s (324 k-points) and 40 s (630 k-points) on 16 vCPUs (Intel Xeon).", "r²SCAN single point (16 atoms, 324 k-points): 35 s on 16 vCPUs (Intel Xeon).", "Together these used 26 vCPU-minutes."]}}